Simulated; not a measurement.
{"what": "the Si 2p XPS line at a defect", "defect": "interstitial H", "place": "8.5 Å into the Si from interface 1, Si(001) under Si₃N₄", "stack": "Si₃N₄ on Si(001)", "series": ["XPS lines: interstitial H in a stack of Si₃N₄ on Si(001), by its depth at interface 1, Si(001) under Si₃N₄"], "model": "The clean cell has 253 atoms and is 11.5 × 11.5 Å in the plane. It repeats 19 Å of Si and 10 Å of amorphous Si₃N₄, with no vacuum. In the plane the Si has r²SCAN's lattice constant (a = 5.444 Å). The film is one small network of about 2.9 g/cm³, which stands in for the glass. 12% of its atoms are H, which its band edges and permittivity leave out. The channel's atoms with one, two and three bonds to N number 1, 6 and 2 at interface 1, and 2, 5 and 3 at interface 2. The cell has one twofold N atom and one fourfold N atom. The cell is one of 48 networks that were annealed by switching bonds under a model of springs, with 18 H atoms on chosen sorts of site. The learned potential PET-MAD relaxed the lowest, and r²SCAN chose among eight for a low energy, a clean gap, a small field in the channel and a usual density. The cell was aged until 47 anneals and pushes with PET-MAD proposed nothing that r²SCAN put 0.01 eV lower. r²SCAN then relaxed its atoms and its period. A real interface has many local structures, and this is only one.", "method": "XPS binding energies by ΔSCF in VASP 6.6.1, with plane waves to 420 eV and PAW potentials, in the screened hybrid HSE06, the meta-GGA r²SCAN and the GGA PBEsol, each self-consistent. A binding energy is the total energy with one core electron taken from one atom, less the ground state's, with the atoms held. The valence electrons relax about the hole. The hole is spherical and has no spin, and the other core electrons are frozen, so there are no multiplets, spin–orbit splittings, satellites or widths. The structures were relaxed beforehand in our DFT code's HSE06. The runs have the one k-point (¼, ¼, ¼). The electron leaves the cell, and the hole's periodic images are removed by this study's own solution of Komsa and Pasquarello's model, with the layers' calculated optical permittivities. That leaves a lone hole at its nearest interface, with the thick layer on each side going on for ever, and with any layer of under 8.5 Å between them as it is. No layer has free carriers. The defect has the lowest form that a search found near its site, from starts that were built by rule or proposed by learned potentials. It's named as it was built, and its bonds show what it became. Only a few of the added and near atoms have a hole. Most near ones were picked for a bond to an added atom or for the largest change of their potential in our DFT code, so they aren't typical. Each charge has the spin that a search for lower electronic states found in our DFT code, and keeps it with the hole. Of the charges that stayed at the defect, those given are up to three that HSE06 has lowest as the Fermi level crosses the gap of Si, with the one at its top, and the neutral one of a bare O vacancy. None under −4 was tried, and those over +4 only for some impurities and added protons. The defect's own images are removed by that model too, with static permittivities, and its cell is lined up with the clean stack at the far atoms. The PAW files are H, N and Si_GW. VASP's warning from BRMIX comes once, as a charged cell's run starts from neutral atoms' densities, and is harmless there. Where mixing didn't settle, a run went on by direct minimisation, and any error from FEXCP is that first try's.", "known_errors": "Against measurements, this study's HSE06 values (r²SCAN's at metals) were off on average by 0.32 eV (28.4%) in 55 shifts of atoms at interfaces or defects (with the right sign in 50 of the 51 of 0.3 eV or more), 0.33 eV (12.1%) in 16 shifts between layers (with the right sign in 16 of the 16 of 0.3 eV or more) and 0.42 eV (42% of a typical shift of 1 eV) in 38 lines counted from another element's or from a metal's Fermi level. Our marks are 25% with nine right signs in ten for each of the first two groups, and 0.5 eV for the third. By those, the first misses. Without GeO₂'s values, whose miss led us to change Ge's PAW file, the first group was 0.29 eV (26.6%) off, and the first misses. 49 more measured values have no calculated one. A measured peak's assignment to a bonding is itself often inferred, and some were measured on another shell, as Ga's and Ge's 3d. Of the shifts in the first two groups, Si's 36 were 0.20 eV (10.8%) off. As a test of the frozen core, HSE06's shifts between gas molecules were set against all-electron ΔSCF in PySCF: Si 2p was, on average over 5 shifts, 0.26 eV (12%) too large. In r²SCAN, a cell of twice the area moved six shifts in three clean stacks by up to 0.04 eV (4% of a shift of 1 eV), and a 4 × 4 mesh of k-points by up to 0.01. A shift between two layers includes this model's interface dipole. Its error can only be judged from the band offsets, which have the functional's own error too. In our DFT code's HSE06 its barrier for holes from Si into amorphous Si₃N₄, as a mean over its interfaces, is 0.43 eV (23%) under the median of 5 laboratories' measurements. Over this study's defects the size checks average 0.02, 0.03 and 0.07 eV at charges 0, ±1 and ±2 (about 9, 3 and 6% of the initial-state changes), though far-reaching forms have none. At ±3 and ±4, where few have one, the correction for the defect's images averages 0.4 eV (25%). No higher charge has one, so those are the least sure. ", "notes": ["No value is given where the hole pulls an empty level under the filled ones, and draws electrons into it, which sudden photoemission need not do. That is so in r²SCAN and PBEsol for Si65 in charge +1 and Si55 in charge +1."], "conventions": "A shift is positive where the binding energy is higher, and counts from a layer's mean line in the clean stack: Si 2p from that of the Si. A mean line is that of the layer's regular inner atoms, with their mean initial state and the mean screening of up to three of them. A shift's initial-state part is that of the core's Kohn–Sham level in the ground state, and its final-state part is the rest, which comes from how the hole is screened. Each binding energy is calculated as a difference from the same line in a gas, and put on an absolute scale by the measured Si 2p at 107.3 eV in SiH₄ (as given in Ozaki, arXiv:1607.05544, 2016). A shift uses no measured value. The valence edge of Si is its bulk's, at the layer's middle in the clean stack, in each functional's own bands, and a crystal's includes spin–orbit coupling. Its distance from this cell's last filled level is our DFT code's, with r²SCAN's for PBEsol. A measurement from the Fermi level is higher by that level's height over the edge. An IAO charge is an atom's charge in our DFT code's intrinsic atomic orbitals, in HSE06, without the hole. Atoms keep their numbers in the clean stack. A depth counts from the plane that divides two layers, which an interface's own atoms can lie on either side of. Both interfaces are Si(001) under Si₃N₄. Added atoms follow the last. A change is an atom's binding energy with the defect, less its own in the clean stack. Places in Å count from the defect's centre, with z across the layers. A size check is what a cell of twice the area, relaxed again, would add to a line's initial-state part, going by the potential at that atom in our DFT code's HSE06. The values don't include it.", "mean_lines_of_the_clean_stack": [{"line": "Si 2p", "layer": "Si", "inner_atoms": 81, "of_which_a_hole_counts_in_the_mean": 1, "shift_eV": "the zero", "Si 2p binding energy from the valence edge of Si, eV": {"HSE06": 99.15, "r²SCAN": 99.3, "PBEsol": 99.61}, "standard_deviation_of_their_initial_state_shifts_in_PBEsol_eV": 0.13, "slope_of_the_layer's_initial_state_shifts_along_z_in_PBEsol_eV_per_nm": 0.06, "part of the line that is screening by the other layers, in the continuum model, eV": 0.02}, {"line": "Si 2p", "layer": "amorphous Si₃N₄", "inner_atoms": 23, "of_which_a_hole_counts_in_the_mean": 3, "shift_eV": {"HSE06": 2.58, "r²SCAN": 2.67, "PBEsol": 2.37}, "Si 2p binding energy from the valence edge of Si, eV": {"HSE06": 101.73, "r²SCAN": 101.97, "PBEsol": 101.98}, "standard_deviation_of_their_initial_state_shifts_in_PBEsol_eV": 0.36, "slope_of_the_layer's_initial_state_shifts_along_z_in_PBEsol_eV_per_nm": -0.1, "part of the line that is screening by the other layers, in the continuum model, eV": -0.12}], "the_same_atoms_in_the_clean_stack": [{"atom": "Si65", "place": "7.9 Å into the Si from interface 1", "bonds_angstrom": {"Si56": 2.354, "Si80": 2.363, "Si74": 2.379, "Si55": 2.379}, "iao_charge": 0.0, "Si 2p shift, eV": {"HSE06": 0.06, "r²SCAN": 0.06, "PBEsol": 0.06}, "parts_of_PBEsol's_shift_eV": {"initial_state": 0.06, "final_state": 0.0}}, {"atom": "Si55", "place": "9.3 Å into the Si from interface 1", "bonds_angstrom": {"Si46": 2.347, "Si67": 2.354, "Si52": 2.369, "Si65": 2.379}, "iao_charge": 0.0, "Si 2p shift, eV": {"HSE06": 0.0, "r²SCAN": 0.0, "PBEsol": 0.0}, "parts_of_PBEsol's_shift_eV": {"initial_state": 0.0, "final_state": 0.0}}, {"atom": "Si46", "place": "8.0 Å into the Si from interface 2", "bonds_angstrom": {"Si55": 2.347, "Si38": 2.355, "Si58": 2.362, "Si40": 2.365}, "iao_charge": 0.0, "Si 2p shift, eV": {"HSE06": -0.03, "r²SCAN": -0.03, "PBEsol": -0.03}, "parts_of_PBEsol's_shift_eV": {"initial_state": -0.03, "final_state": 0.0}}], "with_the_defect": [{"charge": "+1", "net_spin_moment_mu_B": 0, "Fermi levels at which our DFT code's HSE06 has it lowest of the charges that stayed at the defect, in eV over the valence edge of Si where that layer comes nearest, in a gap of 1.13 eV": [0.0, 0.86], "place": "8.3 Å into the Si from interface 1", "new_bonds_angstrom": {"Si55–H254": 1.61, "Si65–H254": 1.61}, "broken_bonds_angstrom": {"Si55–Si65": 3.15}, "atoms_with_a_hole": [{"atom": "Si65", "which": "bonded to the added H", "place": "7.7 Å into the Si from interface 1", "bonds_angstrom": {"H254": 1.607, "Si56": 2.326, "Si80": 2.348, "Si74": 2.363}, "iao_charge": 0.21, "Si 2p shift, eV": {"HSE06": 1.12}, "change_eV": {"HSE06": 1.06}, "size_check_eV": 0.01}, {"atom": "Si55", "which": "bonded to the added H", "place": "9.1 Å into the Si from interface 2", "bonds_angstrom": {"H254": 1.613, "Si46": 2.32, "Si67": 2.335, "Si52": 2.344}, "iao_charge": 0.22, "Si 2p shift, eV": {"HSE06": 1.08}, "change_eV": {"HSE06": 1.08}, "size_check_eV": 0.0}, {"atom": "Si46", "which": "3.2 Å from the defect's centre", "place": "7.9 Å into the Si from interface 2", "bonds_angstrom": {"Si55": 2.32, "Si38": 2.351, "Si58": 2.36, "Si40": 2.373}, "iao_charge": -0.01, "Si 2p shift, eV": {"HSE06": 0.41, "r²SCAN": 0.39, "PBEsol": 0.34}, "parts_of_PBEsol's_shift_eV": {"initial_state": 0.33, "final_state": 0.01}, "change_eV": {"HSE06": 0.44, "r²SCAN": 0.42, "PBEsol": 0.36}, "parts_of_PBEsol's_change_eV": {"initial_state": 0.36, "final_state": 0.0}, "size_check_eV": -0.01}], "near_atoms_angstrom": {"H254": [0.0, 0.0, 0.0], "Si65": [0.09, -1.46, 0.66], "Si55": [0.07, 1.08, -1.19], "Si67": [0.07, 2.85, 0.33], "Si80": [-1.91, -1.25, 1.88], "Si74": [2.09, -1.19, 1.89], "Si52": [-1.91, 0.81, -2.42], "Si46": [2.04, 0.79, -2.39], "Si56": [0.07, -3.08, -1.02], "Si88": [-1.84, 0.77, 3.06], "Si81": [-1.86, 2.68, 1.66], "Si82": [1.97, 0.87, 3.03], "Si76": [2.02, 2.77, 1.65], "Si60": [-3.77, 0.76, -0.95], "Si71": [-3.78, -1.17, 0.43], "Si66": [3.93, -1.15, 0.39], "Si58": [3.94, 0.8, -0.98]}, "PBEsol's initial-state changes of the near atoms' lines, with no hole, eV": {"Si65 2p": 0.87, "Si55 2p": 0.88, "Si67 2p": 0.33, "Si80 2p": 0.33, "Si74 2p": 0.34, "Si52 2p": 0.34, "Si46 2p": 0.36, "Si56 2p": 0.36, "Si88 2p": 0.3, "Si81 2p": 0.29, "Si82 2p": 0.3, "Si76 2p": 0.29, "Si60 2p": 0.28, "Si71 2p": 0.27, "Si66 2p": 0.27, "Si58 2p": 0.28}}, {"charge": "−1", "net_spin_moment_mu_B": 0, "Fermi levels at which our DFT code's HSE06 has it lowest of the charges that stayed at the defect, in eV over the valence edge of Si where that layer comes nearest, in a gap of 1.13 eV": [0.86, 1.13], "place": "8.1 Å into the Si from interface 1", "new_bonds_angstrom": {"Si55–H254": 1.7}, "atoms_with_a_hole": [{"atom": "Si65", "which": "2.6 Å from the defect's centre", "place": "7.8 Å into the Si from interface 1", "bonds_angstrom": {"Si56": 2.339, "Si80": 2.356, "Si55": 2.356, "Si74": 2.361}, "iao_charge": -0.01, "Si 2p shift, eV": {"HSE06": -0.51, "r²SCAN": -0.49, "PBEsol": -0.41}, "parts_of_PBEsol's_shift_eV": {"initial_state": -0.37, "final_state": -0.04}, "change_eV": {"HSE06": -0.57, "r²SCAN": -0.55, "PBEsol": -0.47}, "parts_of_PBEsol's_change_eV": {"initial_state": -0.43, "final_state": -0.04}, "size_check_eV": 0.02}, {"atom": "Si55", "which": "bonded to the added H", "place": "9.1 Å into the Si from interface 1", "bonds_angstrom": {"H254": 1.697, "Si67": 2.338, "Si52": 2.353, "Si65": 2.356, "Si46": 2.508}, "iao_charge": 0.08, "Si 2p shift, eV": {"HSE06": -0.46, "r²SCAN": -0.45, "PBEsol": -0.4}, "parts_of_PBEsol's_shift_eV": {"initial_state": -0.41, "final_state": 0.01}, "change_eV": {"HSE06": -0.46, "r²SCAN": -0.45, "PBEsol": -0.41}, "parts_of_PBEsol's_change_eV": {"initial_state": -0.42, "final_state": 0.01}, "size_check_eV": 0.02}, {"atom": "Si46", "which": "4.2 Å from the defect's centre", "place": "8.1 Å into the Si from interface 2", "bonds_angstrom": {"Si38": 2.363, "Si58": 2.373, "Si40": 2.377, "Si55": 2.508}, "iao_charge": -0.12, "Si 2p shift, eV": {"HSE06": -0.75, "r²SCAN": -0.72, "PBEsol": -0.62}, "parts_of_PBEsol's_shift_eV": {"initial_state": -0.52, "final_state": -0.1}, "change_eV": {"HSE06": -0.72, "r²SCAN": -0.69, "PBEsol": -0.59}, "parts_of_PBEsol's_change_eV": {"initial_state": -0.49, "final_state": -0.1}, "size_check_eV": 0.01}], "near_atoms_angstrom": {"H254": [0.0, 0.0, 0.0], "Si55": [1.39, -0.01, -0.97], "Si81": [-0.22, 1.9, 1.43], "Si60": [-2.15, -0.02, -1.18], "Si80": [-0.23, -1.97, 1.59], "Si52": [-0.28, 0.02, -2.63], "Si65": [1.72, -1.99, 0.27], "Si67": [1.71, 2.02, 0.13], "Si88": [-0.23, 0.0, 2.83], "Si71": [-2.15, -1.93, 0.22], "Si72": [-2.13, 1.98, 0.08], "Si46": [3.43, 0.01, -2.44], "Si56": [1.68, -3.83, -1.18], "Si76": [3.64, 2.01, 1.45], "Si45": [-0.24, 1.98, -3.94], "Si44": [-0.24, -1.9, -3.99], "Si74": [3.66, -1.94, 1.62]}, "PBEsol's initial-state changes of the near atoms' lines, with no hole, eV": {"Si55 2p": -0.42, "Si81 2p": -0.32, "Si60 2p": -0.32, "Si80 2p": -0.32, "Si52 2p": -0.45, "Si65 2p": -0.43, "Si67 2p": -0.43, "Si88 2p": -0.26, "Si71 2p": -0.25, "Si72 2p": -0.27, "Si46 2p": -0.49, "Si56 2p": -0.23, "Si76 2p": -0.23, "Si45 2p": -0.25, "Si44 2p": -0.25, "Si74 2p": -0.23}}], "agreement_of_the_functionals_on_the_changes": {"margin": 0.1, "all methods": {"on_each_atom's_sign": {"agree": 4, "disagree": 0}, "on_each_pair's_order": {"agree": 5, "disagree": 0, "too_close_to_tell": 1}}, "r²SCAN against HSE06": {"on_each_atom's_sign": {"agree": 4, "disagree": 0}, "on_each_pair's_order": {"agree": 5, "disagree": 0, "too_close_to_tell": 1}, "mean_difference": 0.01, "mean_absolute_difference_as_percent_of_the_mean_size": 3.7, "mean_absolute_difference_in_changes_between_atoms_as_percent_of_their_mean_size": 4.5}, "PBEsol against HSE06": {"on_each_atom's_sign": {"agree": 4, "disagree": 0}, "on_each_pair's_order": {"agree": 5, "disagree": 0, "too_close_to_tell": 1}, "mean_difference": 0.05, "mean_absolute_difference_as_percent_of_the_mean_size": 16.4, "mean_absolute_difference_in_changes_between_atoms_as_percent_of_their_mean_size": 18.9}}, "median minutes for one hole on 32 CPUs, with each functional starting from the last one's orbitals": {"PBEsol": 3.1, "r²SCAN": 4.4, "HSE06": 16.2}, "run_times": ["single points of the ground state in VASP, in PBEsol, then r²SCAN, then HSE06, 3 runs (253 to 254 atoms): 1,359 to 2,330 s each on 32 vCPUs (AMD EPYC, Intel Xeon).", "single points with a core hole in VASP, in PBEsol, then r²SCAN, then HSE06, 12 runs (253 to 254 atoms): 957 to 2,223 s each on 32 vCPUs (AMD EPYC, Intel Xeon)."]}